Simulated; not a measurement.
{"material": "amorphous SiO₂/largely crystalline HfO₂ with an oxide layer of 50% Be and 50% Ge", "family": "dipole layers between amorphous silica and largely crystalline hafnia", "design": {"dopant": "Be", "codopant": "Ge", "share": 50}, "added_cations_1e14_per_cm2": {"Be": 3.63, "Ge": 3.63}, "method": "Learned potentials made this structure. NEP89 quenched the two films, and PET-MAD relaxed them, and then, with every mass set to 25 u, melted the middle of the stack at 5000 K, held it at 3200 K for 4.5 ps, cooled it to 1400 K in 9 ps and then to 100 K, and relaxed it. r²SCAN at 500 eV (PAW, Γ point, dipole correction) then relaxed it for up to 12 steps, towards 0.12 eV/Å. Atoms tagged 0 stayed where the potentials put them, and those tagged 2 moved as one body. The undoped stacks' and crystalline oxides' values were calculated beforehand in the DFT code, with the same PAW files. A threshold shift is the vacuum step of a blank, which is the same stack with a layer of HfO₂, less this stack's.", "check_against_measurements": "This method missed its check: for six elements, differences between mean shifts were 0.32 V off, where 0.25 was allowed and predicting no change gives 0.44. That supports a large change's direction, and not its size. The other quantities are unchecked. No measured shift was compared for Be. No measured shift was compared for Ge.", "limits": "There is no silicon channel, gate metal or fixed charge, and the layer was put at the interface by hand. The potentials have no explicit long-range electrostatics. PET-MAD's energies favour large dipoles more than r²SCAN's do, so it probably exaggerates differences between layers. The slab's free faces can set its gap. The melt's height is fixed by an assumed volume for each oxide, which the added thickness mostly repeats.", "note": "This is one small glass. Its step scatters from glass to glass by 0.6 to 1.2 V, depending on the layer, so only the mean of many is a prediction. A state's shares are as the DFT code divides it among the atoms, and another division would give other shares.", "zero_of_the_shifts": "The blank only adds HfO₂ to HfO₂, which should shift nothing, yet its vacuum step lies 0.26 ± 0.05 V from that of the stack with no layer, for an unknown cause. So the zero of these shifts is unsure by about that much, and those from the blank were mostly more negative than the measured ones.", "threshold_shift_of_all_cells_V": {"mean": 0.158, "standard_error": 0.072, "cells": 126, "mean_from_the_stack_with_no_layer": 0.423}, "r2SCAN": {"vacuum_step_hafnia_less_silica_eV": -1.055, "slab_gap_eV": 4.003, "highest_filled_state_shares": {"O": 0.94, "Si": 0.0, "Hf": 0.06, "Be": 0.01, "Ge": 0.0}, "lowest_empty_state_shares": {"O": 0.56, "Si": 0.04, "Hf": 0.16, "Be": 0.01, "Ge": 0.23}, "threshold_shift_V": -0.284, "largest_force_left_eV_per_angstrom": 0.118, "dopants": {"Be": {"effective_coordination_number": 3.38, "oxygen_bond_angstrom": 1.612, "share_of_its_oxygens_on_Si": 0.43, "share_of_its_oxygens_on_Hf": 0.71}, "Ge": {"effective_coordination_number": 4.41, "oxygen_bond_angstrom": 1.793, "share_of_its_oxygens_on_Si": 0.47, "share_of_its_oxygens_on_Hf": 0.4}}, "Si_O_Si_bridges": 40, "oxygens_on_one_Si": 16, "O_O_bonds": 0}, "structure_from_the_learned_potentials": {"cell_angstrom": [10.5, 10.5, 29.0], "elements": "O Si O O O O Si O O O Si O O O Si O O Si O Si O Si O O O Si O Si Si O Si Si O O O O Si O O O O O Si O O O O O Si Si Si Si O O O O O O O O Si O O Si Si Si O O Si O Si O Hf O O O Hf Hf Hf O O O Hf Hf O O O Hf Hf O O Hf O O O O Hf O O Hf Hf Hf O O O O O O Hf O Hf O O O O O Hf O Hf Hf O Hf O Hf O O O O O O Hf O Hf O O O O O Hf Hf O O O O Be O Ge Be O O Be O O Ge O O O O Ge O Ge O Be O", "tags": "10101111011001011011101010001011110111000010000100101010010000010110110022222221112212211212111112211222112221112121212121212121221122121211121111111111111111111111", "positions_angstrom": [[7.956, 3.94, 18.572], [9.276, 6.598, 9.061], [3.344, 0.804, 11.409], [2.996, 5.014, 5.344], [8.252, 3.396, 13.654], [8.96, 10.48, 10.779], [2.169, 7.307, 12.437], [0.39, 0.466, 12.708], [1.563, 6.036, 7.074], [8.914, 6.422, 10.647], [1.117, 1.196, 13.969], [9.256, 2.443, 7.628], [2.486, 1.594, 9.068], [6.927, 8.298, 12.978], [8.118, 1.306, 7.517], [7.251, 1.924, 11.646], [2.998, 6.336, 11.389], [5.619, 5.34, 8.615], [2.036, 3.079, 11.07], [2.619, 0.29, 9.982], [6.562, 10.246, 16.785], [3.418, 9.474, 7.598], [4.292, 3.488, 12.078], [8.483, 7.932, 8.542], [5.0, 9.854, 12.883], [4.455, 5.193, 6.046], [5.246, 6.572, 5.684], [1.819, 4.564, 6.411], [5.95, 9.01, 11.842], [4.248, 5.209, 7.704], [3.125, 2.441, 12.021], [0.586, 3.385, 10.514], [2.592, 6.72, 13.899], [10.158, 2.108, 10.786], [0.328, 7.123, 9.007], [5.231, 7.87, 10.988], [10.415, 0.557, 11.168], [0.034, 4.611, 11.367], [0.644, 3.569, 8.915], [4.739, 2.2, 7.761], [10.146, 8.079, 6.633], [4.772, 8.794, 7.022], [9.922, 6.0, 11.877], [6.522, 4.073, 8.095], [7.016, 1.912, 6.483], [3.622, 9.763, 9.2], [6.17, 6.789, 8.142], [6.512, 10.042, 10.762], [5.922, 2.996, 7.004], [5.887, 7.631, 6.769], [7.539, 0.768, 10.504], [8.675, 8.676, 7.117], [7.302, 0.82, 14.034], [8.685, 10.321, 7.165], [1.097, 10.335, 10.294], [0.257, 4.085, 6.308], [2.465, 3.141, 6.932], [0.59, 7.088, 12.134], [2.119, 8.528, 7.451], [7.323, 1.287, 8.932], [10.026, 3.853, 7.761], [3.101, 0.407, 6.865], [5.366, 3.873, 5.744], [8.51, 4.798, 14.43], [0.922, 7.451, 7.514], [7.174, 2.244, 13.267], [2.513, 1.996, 13.462], [9.201, 5.213, 8.162], [2.757, 5.516, 14.96], [5.391, 5.225, 10.184], [3.167, 1.871, 7.612], [7.318, 8.254, 6.279], [9.716, 2.39, 22.127], [8.361, 9.394, 23.587], [3.11, 5.89, 23.597], [8.36, 5.889, 23.589], [9.728, 5.889, 22.12], [7.059, 4.137, 23.226], [9.728, 9.391, 22.118], [0.356, 4.534, 17.953], [4.066, 0.422, 17.77], [7.133, 5.59, 14.902], [1.814, 7.639, 23.227], [7.066, 7.64, 23.218], [4.755, 1.787, 19.794], [8.302, 0.654, 21.637], [5.911, 2.392, 23.655], [3.03, 0.775, 19.48], [6.098, 7.666, 19.6], [3.052, 4.132, 21.646], [1.692, 6.242, 19.57], [1.806, 0.642, 23.234], [4.647, 6.253, 20.056], [4.426, 9.199, 20.073], [5.494, 5.818, 12.95], [9.423, 9.982, 17.102], [3.16, 7.596, 19.519], [0.658, 2.39, 23.656], [5.581, 4.138, 21.842], [6.134, 9.978, 14.834], [1.01, 4.105, 19.763], [4.476, 5.89, 22.124], [0.332, 4.137, 21.844], [5.92, 5.895, 23.647], [7.076, 9.41, 19.265], [9.983, 2.593, 19.976], [3.065, 7.642, 21.643], [5.58, 0.644, 21.842], [4.464, 2.391, 22.134], [2.126, 2.538, 19.495], [5.971, 1.198, 18.251], [4.394, 0.556, 15.226], [5.922, 9.388, 23.648], [7.949, 1.239, 19.033], [5.591, 7.642, 21.83], [9.576, 9.594, 19.952], [7.059, 0.643, 23.226], [2.558, 2.334, 16.274], [4.476, 9.392, 22.126], [7.984, 8.726, 17.289], [3.102, 2.393, 23.615], [0.102, 7.681, 19.491], [8.303, 4.131, 21.638], [4.409, 2.589, 15.489], [0.669, 5.894, 23.651], [4.727, 7.762, 18.004], [3.11, 9.393, 23.598], [0.12, 2.247, 14.622], [0.332, 0.644, 21.843], [3.051, 0.654, 21.648], [0.57, 3.291, 16.229], [9.266, 4.632, 15.864], [1.808, 4.137, 23.233], [8.353, 2.392, 23.606], [1.693, 8.963, 19.507], [0.343, 7.641, 21.834], [3.951, 4.434, 14.588], [8.316, 7.642, 21.633], [10.224, 0.607, 18.41], [8.928, 5.405, 17.93], [9.8, 2.226, 17.447], [0.668, 9.387, 23.65], [1.401, 4.761, 15.19], [7.44, 8.252, 15.4], [8.736, 2.678, 18.902], [5.799, 2.911, 13.895], [4.73, 6.255, 11.401], [8.066, 10.485, 20.033], [2.591, 8.842, 12.311], [2.803, 8.931, 16.483], [4.953, 4.207, 13.297], [9.728, 7.466, 17.76], [5.67, 2.615, 16.953], [6.501, 7.06, 14.223], [9.152, 5.79, 13.295], [9.723, 5.85, 19.968], [3.281, 6.174, 16.37], [1.642, 0.089, 15.006], [4.015, 7.74, 16.398], [5.048, 7.931, 14.96], [2.758, 0.248, 16.401], [7.335, 6.87, 18.264], [3.53, 9.976, 12.445], [1.609, 0.467, 17.853]]}, "structure_after_r2SCAN": {"cell_angstrom": [10.5, 10.5, 29.0], "elements": "O Si O O O O Si O O O Si O O O Si O O Si O Si O Si O O O Si O Si Si O Si Si O O O O Si O O O O O Si O O O O O Si Si Si Si O O O O O O O O Si O O Si Si Si O O Si O Si O Hf O O O Hf Hf Hf O O O Hf Hf O O O Hf Hf O O Hf O O O O Hf O O Hf Hf Hf O O O O O O Hf O Hf O O O O O Hf O Hf Hf O Hf O Hf O O O O O O Hf O Hf O O O O O Hf Hf O O O O Be O Ge Be O O Be O O Ge O O O O Ge O Ge O Be O", "tags": "10101111011001011011101010001011110111000010000100101010010000010110110022222221112212211212111112211222112221112121212121212121221122121211121111111111111111111111", "positions_angstrom": [[7.857, 3.557, 18.391], [9.276, 6.598, 9.061], [3.247, 0.691, 11.385], [2.996, 5.014, 5.344], [8.188, 3.225, 13.552], [8.916, 10.351, 10.712], [2.094, 7.158, 12.384], [0.439, 0.314, 12.537], [1.563, 6.036, 7.074], [8.862, 6.399, 10.623], [1.098, 0.983, 13.862], [9.256, 2.443, 7.628], [2.486, 1.594, 9.068], [6.859, 8.119, 12.858], [8.118, 1.306, 7.517], [7.177, 1.756, 11.605], [2.908, 6.183, 11.323], [5.619, 5.34, 8.615], [1.905, 2.975, 11.154], [2.566, 0.25, 9.93], [6.52, 9.993, 16.676], [3.418, 9.474, 7.598], [4.259, 3.327, 11.959], [8.483, 7.932, 8.542], [4.966, 9.722, 12.762], [4.455, 5.193, 6.046], [5.246, 6.572, 5.684], [1.819, 4.564, 6.411], [5.908, 8.868, 11.73], [4.248, 5.209, 7.704], [3.065, 2.313, 11.993], [0.504, 3.301, 10.499], [2.515, 6.538, 13.831], [10.089, 1.995, 10.662], [0.328, 7.123, 9.007], [5.113, 7.758, 10.902], [10.374, 0.446, 11.039], [-0.115, 4.5, 11.336], [0.644, 3.569, 8.915], [4.739, 2.2, 7.761], [10.146, 8.079, 6.633], [4.772, 8.794, 7.022], [9.821, 5.904, 11.857], [6.522, 4.073, 8.095], [7.016, 1.912, 6.483], [3.622, 9.763, 9.2], [6.17, 6.789, 8.142], [6.487, 9.888, 10.641], [5.922, 2.996, 7.004], [5.887, 7.631, 6.769], [7.496, 0.644, 10.452], [8.675, 8.676, 7.117], [7.242, 0.649, 13.987], [8.685, 10.321, 7.165], [1.041, 10.257, 10.116], [0.257, 4.085, 6.308], [2.465, 3.141, 6.932], [0.509, 6.96, 12.119], [2.119, 8.528, 7.451], [7.323, 1.287, 8.932], [10.026, 3.853, 7.761], [3.101, 0.407, 6.865], [5.366, 3.873, 5.744], [8.41, 4.615, 14.347], [0.922, 7.451, 7.514], [7.102, 2.068, 13.218], [2.516, 1.837, 13.457], [9.201, 5.213, 8.162], [2.632, 5.278, 14.836], [5.38, 5.152, 10.166], [3.167, 1.871, 7.612], [7.318, 8.254, 6.279], [9.632, 1.984, 21.939], [8.277, 8.988, 23.399], [3.026, 5.483, 23.409], [8.276, 5.483, 23.401], [9.645, 5.482, 21.932], [6.975, 3.731, 23.038], [9.644, 8.985, 21.93], [0.28, 4.19, 17.814], [4.032, 0.1, 17.61], [7.023, 5.366, 14.821], [1.73, 7.233, 23.039], [6.982, 7.234, 23.03], [4.676, 1.442, 19.646], [8.218, 0.248, 21.449], [5.827, 1.986, 23.467], [2.979, 0.38, 19.314], [6.033, 7.283, 19.438], [2.968, 3.726, 21.458], [1.63, 5.828, 19.423], [1.722, 0.236, 23.046], [4.585, 5.854, 19.868], [4.354, 8.794, 19.888], [5.428, 5.66, 12.878], [9.385, 9.651, 16.958], [3.1, 7.172, 19.315], [0.574, 1.984, 23.468], [5.497, 3.731, 21.654], [6.104, 9.754, 14.737], [0.952, 3.721, 19.608], [4.392, 5.484, 21.936], [0.249, 3.731, 21.656], [5.837, 5.489, 23.459], [7.049, 9.002, 19.132], [9.9, 2.194, 19.786], [2.981, 7.236, 21.455], [5.496, 0.238, 21.654], [4.38, 1.985, 21.946], [2.023, 2.118, 19.367], [5.9, 0.987, 18.061], [4.323, 0.298, 15.095], [5.838, 8.982, 23.46], [7.868, 0.877, 18.865], [5.507, 7.235, 21.642], [9.531, 9.219, 19.77], [6.975, 0.236, 23.038], [2.436, 2.122, 16.181], [4.392, 8.985, 21.938], [7.939, 8.414, 17.177], [3.018, 1.987, 23.427], [0.04, 7.314, 19.322], [8.219, 3.725, 21.45], [4.24, 2.347, 15.331], [0.585, 5.487, 23.463], [4.703, 7.409, 17.816], [3.026, 8.987, 23.41], [0.041, 1.985, 14.477], [0.248, 0.238, 21.655], [2.967, 0.247, 21.46], [0.493, 3.026, 16.094], [9.178, 4.388, 15.756], [1.724, 3.731, 23.045], [8.269, 1.986, 23.418], [1.649, 8.548, 19.299], [0.259, 7.234, 21.646], [3.832, 4.22, 14.441], [8.232, 7.236, 21.445], [10.172, 0.296, 18.256], [8.816, 5.061, 17.804], [9.731, 1.89, 17.262], [0.584, 8.981, 23.462], [1.266, 4.524, 15.014], [7.383, 8.005, 15.272], [8.667, 2.313, 18.715], [5.72, 2.73, 13.807], [4.642, 6.148, 11.362], [7.989, 10.123, 19.854], [2.545, 8.681, 12.257], [2.742, 8.615, 16.327], [4.891, 4.029, 13.209], [9.657, 7.118, 17.606], [5.497, 2.389, 16.793], [6.449, 6.849, 14.1], [9.018, 5.672, 13.247], [9.641, 5.477, 19.79], [3.162, 5.893, 16.264], [1.623, -0.161, 14.852], [3.959, 7.433, 16.234], [4.982, 7.699, 14.814], [2.724, -0.09, 16.26], [7.272, 6.516, 18.084], [3.482, 9.818, 12.383], [1.562, 0.115, 17.687]]}, "run_times": ["melt and quench of 2 cells with the learned potential PET-MAD, 64 runs (164 atoms): 3,076 to 6,267 s each on 4 vCPUs (AMD EPYC).", "r²SCAN relaxation, 128 runs (164 atoms): 103 to 547 s each on 16 vCPUs (AMD EPYC, Intel Xeon).", "HSE06 single point, 4 runs (164 atoms): 415 to 1,285 s each on 16 vCPUs (AMD EPYC, Intel Xeon)."]}